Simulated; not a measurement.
{"formula": "SrLa4Pt4", "space_group": "I4/m", "property": "Bader charges", "method": {"name": "r²SCAN, with Bader's analysis of the density", "program": "our DFT code", "known_error": "In our tests on over 100 crystals, our DFT code's and VASP's mean charges of an element differed by 0.01 e in the median, and by about 0.3 e at most, in perchlorates, where our DFT code's match a calculation with all the electrons."}, "notes": ["A Bader charge is not an oxidation state: in a salt it's usually smaller, and in an alloy it also counts how the atoms share the space.", "Our own script averages the atoms' charges, and gives any maximum of the density on a bond between two like atoms of a non-metal or metalloid to those atoms.", "Electrons between the atoms, as in an electride, count as an atom's unless the density has a maximum there.", "The values leave out spin–orbit coupling."], "values": {"mean_charges_e": {"Sr": 1.29, "La": 1.44, "Pt": -1.76}, "mean_basin_volumes_Å3": {"Sr": 25.0, "La": 26.0, "Pt": 37.0}}, "structure": {"cell": {"a": 9.663, "c": 5.933}, "sites": [["Sr", "2a", 0, 0, 0], ["La", "8h", 0.1793, 0.3896, 0], ["Pt", "8h", 0.111, 0.6927, 0]], "relaxed_in": "r²SCAN", "starting_structure": "a calculated one from the Alexandria database"}, "ground_state": {"method": "r²SCAN", "program": "our DFT code", "energy_above_hull_meV_per_atom": 31, "magnetic_order": "none"}, "run_times": {"this_property": ["Our DFT code, r²SCAN single point with Bader charges (9 atoms, 320 k-points): 36 s on 4 vCPUs (AMD EPYC)."]}}